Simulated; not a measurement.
{"formula": "Ca2Ir3ZnSi4", "space_group": "P-4m2", "property": "electric field gradients and quadrupole couplings", "method": {"name": "r²SCAN", "program": "dft", "known_error": "These runs use's own PAW data, which differ from the ground state's."}, "notes": ["The gradients are for atoms at rest. Vzz is the tensor's principal value of largest size. A coupling is the size of eQVzz/h, for the isotope's tabulated quadrupole moment Q (Stone, IAEA, INDC(NDS)-0833, 2021). A site's number counts its element's sites in the structure's order.", "Spin–orbit coupling is left out, which can move the gradients at and beside Ir. In our tests it moved some heavy elements' by next to nothing, and Bi's in Bi₂Se₃ by over half."], "caution": "Some of these results are doubtful; see the notes after them.", "values": {"sites": {"Ca": {"Vzz_1e21_V_per_m2": 1.73, "asymmetry": 0.36, "isotope": "43Ca", "quadrupole_coupling_size_MHz": 1.71, "highest_NQR_line_MHz": 0.361}, "Ir1": {"Vzz_1e21_V_per_m2": -10.9, "asymmetry": 0.0, "Vzz_axis": "along c", "isotope": "191Ir", "quadrupole_coupling_size_MHz": 216, "highest_NQR_line_MHz": 108}, "Ir2": {"Vzz_1e21_V_per_m2": -11.7, "asymmetry": 0.45, "Vzz_axis": "along c (towards a neighbouring Si)", "isotope": "191Ir", "quadrupole_coupling_size_MHz": 232, "highest_NQR_line_MHz": 120}, "Zn": {"Vzz_1e21_V_per_m2": 1.99, "asymmetry": 0.0, "isotope": "67Zn", "quadrupole_coupling_size_MHz": 5.86, "highest_NQR_line_MHz": 1.76}, "Si1": {"Vzz_1e21_V_per_m2": -2.06, "asymmetry": 0.0}, "Si2": {"Vzz_1e21_V_per_m2": -2.13, "asymmetry": 0.0}, "Si3": {"Vzz_1e21_V_per_m2": 1.83, "asymmetry": 0.4}}}, "structure": {"cell": {"a": 4.076, "c": 10.175}, "sites": [["Ca", "2g", 0, 0.5, 0.2528], ["Ir", "1a", 0, 0, 0], ["Ir", "2g", 0, 0.5, 0.6262], ["Zn", "1b", 0.5, 0.5, 0], ["Si", "1c", 0.5, 0.5, 0.5], ["Si", "1d", 0, 0, 0.5], ["Si", "2g", 0, 0.5, 0.8631]], "relaxed_in": "r²SCAN", "starting_structure": "a calculated one from the Alexandria database"}, "ground_state": {"method": "r²SCAN", "program": "dft", "energy_above_hull_meV_per_atom": 94, "magnetic_order": "none"}, "notes_on_the_results": {"notes": ["By Löwdin's projections in the DFT code, Ir1's d orbitals hold 8.20 electrons, and dxy + dx²−y² − (dxz + dyz)/2 − dz² is −0.07, with z along the axis of Vzz; Ir2's d orbitals hold 8.19 electrons, and dxy + dx²−y² − (dxz + dyz)/2 − dz² is +0.02, with z along the axis of Vzz. These counts move charge from anions to cations, so they compare only between sites with like neighbours, and to about 0.03 electron. A positive imbalance makes Vzz more positive, but uneven p orbitals, which aren't counted, often outweigh it.", "The gradient at Ir1 and Ir2 is less sure than the known error says.", "At Ca, Zn, Si1, Si2 and Si3, a coarser mesh of k-points may change the gradient by up to a quarter, or by 0.04 × 10²¹ V/m² where it is small."]}, "run_times": {"this_property": ["r²SCAN single point with electric field gradients (10 atoms, 2,312 k-points): 61 s on 4 vCPUs (Intel Xeon).", "r²SCAN single point with electric field gradients on a coarser k-mesh as a check (10 atoms, 1,152 k-points): 1.7 min on 4 vCPUs (Intel Xeon).", "r²SCAN single point (10 atoms, 576 k-points): 34 s on 4 vCPUs (AMD EPYC).", "Together these used 13 vCPU-minutes."]}}